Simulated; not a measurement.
{"title": "The resistivity that Zr4Al3's own point defects add", "method": "Plane-wave PAW DFT, at 570 eV with a Fermi–Dirac smearing of 0.1 eV. In a small cell of 56 sites, r²SCAN relaxed each defect from one or more shaken starts with no symmetry, and the lowest end was searched for lower electronic and magnetic states in each functional but LAK, which is run without spin, and only where r²SCAN finds no moment. A moment that gains under 0.01 eV is dropped. That form, and up to two within 0.2 eV of it, were then relaxed with their symmetry held in a large cell of 189 sites at the crystal's own lattice, which chose between them. The resistivity is that of a lone defect in the infinite metal, to all orders in the large cell's self-consistent potential (on 3×3×3 k-points), and is averaged over its equivalent sites and orientations. One at.% is one defect for each 100 of the crystal's atoms. For each self-interstitial (Al and Zr), one further start was the lowest form of our separate search, in which a learned potential proposed forms and DFT relaxed them. Its end was ranked in the large cell too, and is taken if it's lower by about 0.02 eV or more. PBEsol, RPBE and LAK take the same structure, scaled to their own volume of the crystal. It's the cold, dilute limit, with no phonons, clusters or Kondo effect, and with no spin–orbit coupling unless that is named.", "our tests": "In our r²SCAN tests on about ten symmetric defects in six good metals, a denser mesh or a smearing of 0.04 eV changed the resistivity by at most 2%, and a cell of half the size by at most 4% (or 5% for one very weak scatterer). On 28 impurities' places, about twice as many fresh starts of the same kinds found nothing lower by more than about 0.01 eV, but other kinds of start often did. The functionals' spread is no bound on the error.", "lab check": "This method passed its lab check on elemental metals. The main method differed from the measured residual resistivities of 67 solutes and vacancies, in 12 elemental metals, by 30% on average, where our limit for passing is 35%. The 6 vacancies were off by a factor of 1.6 on average (5 too high), and the 12 solutes in cobalt by a factor of 1.6 on average (11 too low). The worst was a magnetic solute, too low by a factor of 4.9 in r²SCAN, but within a quarter in three other functionals. The main method differed from 6 less certain values, among them Ru's only two, by a factor of 2.3 on average. We found no measurement for Rh, Ir or a compound.", "host": {"formula": "Zr4Al3", "structure": "space group P6/mmm", "space group": "P6/mmm (191)", "a, b and c in r²SCAN, Å": [5.442, 5.442, 5.384]}, "defects": [{"defect": "Zr as an extra atom that has pushed Al off its site", "the added resistivity in the dilute limit, in µΩ·cm per at.%, as a mean over directions": {"r²SCAN": 89.8, "PBEsol": 80.6, "RPBE": 89.9, "LAK": 105.0}, "the methods' range, as % of their mean": 27, "that resistivity along each axis, in r²SCAN": {"a": 115.0, "c": 39.8}, "that resistivity from the small cell, in r²SCAN": {"relaxed": 92.4}, "the relaxed defect, in r²SCAN": {"nearest atoms' distances from it, Å (and those of their sites in the perfect crystal)": ["1 Al at 2.78 (2.62)", "1 Al at 2.84 (2.66)", "1 Al at 2.84 (2.80)", "1 Al at 2.87 (2.83)", "1 Zr at 2.97 (2.99)", "1 Al at 3.00 (0.24)", "1 Zr at 3.07 (3.00)", "1 Zr at 3.08 (2.97)", "1 Zr at 3.19 (3.15)", "1 Zr at 3.28 (3.25)", "1 Zr at 3.29 (2.84)", "1 Zr at 3.29 (3.27)", "1 Zr at 3.31 (3.29)"], "largest move of a host atom, Å": 3.2, "swelling of the crystal at a fixed number of sites, Å³, from the stress": 31.7}, "search": {"starts": 6, "of which ended in this form": 1, "next lowest ends, in r²SCAN": [{"eV higher, in the large cell": 0.32, "nearest atoms": {"Zr": 4, "Al": 3}, "shortest distance, Å": 2.48}, {"eV higher, in the large cell": 0.35, "nearest atoms": {"Zr": 5, "Al": 2}, "shortest distance, Å": 2.48}, {"eV higher, in the small cell": 0.53, "nearest atoms": {"Zr": 4}, "shortest distance, Å": 2.28}]}, "doubts": ["Some of these results are doubtful; see the notes after them."], "notes_on_the_results": {"doubts": ["A host atom has moved 3.20 Å from its site, so the method is less reliable for it."]}}, {"defect": "Al begun between the sites, with a host atom displaced", "the added resistivity in the dilute limit, in µΩ·cm per at.%, as a mean over directions": {"r²SCAN": 47.9, "PBEsol": 43.9, "RPBE": 47.6, "LAK": 53.1}, "the methods' range, as % of their mean": 19, "that resistivity along each axis, in r²SCAN": {"a": 56.9, "c": 30.0}, "that resistivity from the small cell, in r²SCAN": {"relaxed": 47.8}, "the relaxed defect, in r²SCAN": {"nearest atoms' distances from it, Å (and those of their sites in the perfect crystal)": ["1 Zr at 2.47 (1.25)", "2 Al at 2.51 (2.28)", "1 Zr at 2.59 (2.26)", "1 Zr at 2.82 (2.82)", "1 Zr at 2.95 (3.12)", "2 Zr at 2.97 (3.01)"], "largest move of a host atom, Å": 1.22, "swelling of the crystal at a fixed number of sites, Å³, from the stress": 23.0}, "search": {"starts": 5, "of which ended in this form": 3, "next lowest ends, in r²SCAN": [{"eV higher, in the large cell": 0.21, "nearest atoms": {"Al": 3, "Zr": 3}, "shortest distance, Å": 2.32}]}, "doubts": ["Some of these results are doubtful; see the notes after them."], "notes_on_the_results": {"doubts": ["A host atom has moved 1.22 Å from its site, so the name says only how the defect began, and the method is less reliable for it."]}}, {"defect": "a vacancy on the Zr site 2e", "the added resistivity in the dilute limit, in µΩ·cm per at.%, as a mean over directions": {"r²SCAN": 37.5, "PBEsol": 33.9, "RPBE": 37.1, "LAK": 41.7}, "the methods' range, as % of their mean": 21, "that resistivity along each axis, in r²SCAN": {"a": 45.8, "c": 20.8}, "that resistivity from the small cell, in r²SCAN": {"relaxed": 38.6, "with the host's atoms left on their sites": 35.8}, "the relaxed defect, in r²SCAN": {"nearest atoms' distances from the empty site, Å (and those of their sites in the perfect crystal)": ["1 Zr at 2.19 (2.58)", "1 Zr at 2.37 (2.80)"], "largest move of a host atom, Å": 0.43, "swelling of the crystal at a fixed number of sites, Å³, from the stress": -12.5}, "search": {"starts": 1}}, {"defect": "a vacancy on the Zr site 2d", "the added resistivity in the dilute limit, in µΩ·cm per at.%, as a mean over directions": {"r²SCAN": 43.9, "PBEsol": 40.4, "RPBE": 44.2, "LAK": 51.1}, "the methods' range, as % of their mean": 24, "that resistivity along each axis, in r²SCAN": {"a": 60.9, "c": 9.95}, "that resistivity from the small cell, in r²SCAN": {"relaxed": 42.8, "with the host's atoms left on their sites": 41.3}, "the relaxed defect, in r²SCAN": {"nearest atoms' distances from the empty site, Å (and those of their sites in the perfect crystal)": ["3 Zr at 3.13 (3.14)", "6 Al at 3.14 (3.12)", "6 Zr at 3.44 (3.40)"], "largest move of a host atom, Å": 0.04, "swelling of the crystal at a fixed number of sites, Å³, from the stress": -3.6}, "search": {"starts": 1}}, {"defect": "a vacancy on the Al site", "the added resistivity in the dilute limit, in µΩ·cm per at.%, as a mean over directions": {"r²SCAN": 17.0, "PBEsol": 15.7, "RPBE": 17.5, "LAK": 18.6}, "the methods' range, as % of their mean": 17, "that resistivity along each axis, in r²SCAN": {"a": 23.5, "c": 4.09}, "that resistivity from the small cell, in r²SCAN": {"relaxed": 17.6, "with the host's atoms left on their sites": 18.4}, "the relaxed defect, in r²SCAN": {"nearest atoms' distances from the empty site, Å (and those of their sites in the perfect crystal)": ["4 Al at 2.66 (2.72)", "4 Zr at 3.11 (3.06)", "4 Zr at 3.13 (3.12)"], "largest move of a host atom, Å": 0.06, "swelling of the crystal at a fixed number of sites, Å³, from the stress": -3.2}, "search": {"starts": 1}}, {"defect": "Zr on the Al site", "the added resistivity in the dilute limit, in µΩ·cm per at.%, as a mean over directions": {"r²SCAN": 53.4, "PBEsol": 48.7, "RPBE": 54.9, "LAK": 57.5}, "the methods' range, as % of their mean": 16, "that resistivity along each axis, in r²SCAN": {"a": 71.6, "c": 17.2}, "that resistivity from the small cell, in r²SCAN": {"relaxed": 55.0, "with the host's atoms left on their sites": 57.9}, "the relaxed defect, in r²SCAN": {"nearest atoms' distances from it, Å (and those of their sites in the perfect crystal)": ["4 Al at 2.78 (2.72)", "4 Zr at 3.13 (3.06)", "4 Zr at 3.15 (3.12)"], "largest move of a host atom, Å": 0.08, "swelling of the crystal at a fixed number of sites, Å³, from the stress": 10.5}, "search": {"starts": 1}}, {"defect": "Al on the Zr site 2e", "the added resistivity in the dilute limit, in µΩ·cm per at.%, as a mean over directions": {"r²SCAN": 20.0, "PBEsol": 20.7, "RPBE": 20.5, "LAK": 20.5}, "the methods' range, as % of their mean": 3, "that resistivity along each axis, in r²SCAN": {"a": 22.7, "c": 14.5}, "that resistivity from the small cell, in r²SCAN": {"relaxed": 20.2, "with the host's atoms left on their sites": 19.0}, "the relaxed defect, in r²SCAN": {"nearest atoms' distances from it, Å (and those of their sites in the perfect crystal)": ["1 Zr at 2.63 (2.53)", "1 Zr at 2.80 (2.86)", "6 Al at 3.10 (3.09)"], "largest move of a host atom, Å": 0.1, "swelling of the crystal at a fixed number of sites, Å³, from the stress": -6.1, "Bader charge, e": -0.34, "host atoms' median Bader charges, e": {"Al": -0.84}}, "search": {"starts": 1}}, {"defect": "Al on the Zr site 2d", "the added resistivity in the dilute limit, in µΩ·cm per at.%, as a mean over directions": {"r²SCAN": 19.5, "PBEsol": 21.3, "RPBE": 20.3, "LAK": 19.3}, "the methods' range, as % of their mean": 10, "that resistivity along each axis, in r²SCAN": {"a": 26.8, "c": 4.8}, "that resistivity from the small cell, in r²SCAN": {"relaxed": 18.3, "with the host's atoms left on their sites": 18.4}, "the relaxed defect, in r²SCAN": {"nearest atoms' distances from it, Å (and those of their sites in the perfect crystal)": ["3 Zr at 3.12 (3.14)", "6 Al at 3.17 (3.12)", "6 Zr at 3.36 (3.40)"], "largest move of a host atom, Å": 0.05, "swelling of the crystal at a fixed number of sites, Å³, from the stress": -6.2, "Bader charge, e": -0.39, "host atoms' median Bader charges, e": {"Al": -0.84}}, "search": {"starts": 1}}], "off its composition": {"about": "The host's chemical potentials are those of dilute vacancies and antisites (and of any self-interstitials that were calculated) at a low temperature. An excess is held by the commonest of them, as long as that has under 2% of its sites at 400 °C. Near that limit, or near a switch, several defects share it. In our tests the given value was then up to 45% off at that limit, and up to severalfold or more at a switch. No second phase is allowed for, so a real compound may not get that far off its composition.", "energies of formation at the exact composition, eV": {"Zr as an extra atom that has pushed Al off its site": {"r²SCAN": 5.03, "PBEsol": 4.7, "RPBE": 4.58}, "Al begun between the sites, with a host atom displaced": {"r²SCAN": 4.31, "PBEsol": 4.08, "RPBE": 3.93}, "a vacancy on the Zr site 2e": {"r²SCAN": 2.35, "PBEsol": 2.24, "RPBE": 2.04}, "a vacancy on the Zr site 2d": {"r²SCAN": 3.74, "PBEsol": 3.61, "RPBE": 3.4}, "a vacancy on the Al site": {"r²SCAN": 2.06, "PBEsol": 2.01, "RPBE": 1.87}, "Zr on the Al site": {"r²SCAN": 1.56, "PBEsol": 1.39, "RPBE": 1.39}, "Al on the Zr site 2e": {"r²SCAN": 1.64, "PBEsol": 1.49, "RPBE": 1.43}, "Al on the Zr site 2d": {"r²SCAN": 1.56, "PBEsol": 1.39, "RPBE": 1.39}}, "an excess of Zr": {"is held by": {"r²SCAN": "Zr on the Al site", "PBEsol": "Zr on the Al site", "RPBE": "Zr on the Al site"}, "added resistivity in the dilute limit, µΩ·cm for each at.% more Zr": {"r²SCAN": 53.4, "PBEsol": 48.7, "RPBE": 54.9}}, "an excess of Al": {"is held by": {"r²SCAN": "Al on the Zr site 2d", "PBEsol": "Al on the Zr site 2d", "RPBE": "Al on the Zr site 2d"}, "added resistivity in the dilute limit, µΩ·cm for each at.% more Al": {"r²SCAN": 19.5, "PBEsol": 21.3, "RPBE": 20.3}}}, "series": ["The resistivity of compounds for wiring that are off their composition", "The resistivity of self-interstitials in conductors for wiring", "The resistivity of vacancies in conductors for wiring", "The resistivity of antisites in conductors for wiring"], "structures, in r²SCAN": {"crystal": {"primitive vectors, Å": [[0.0, 0.0, 5.3837], [5.4418, 0.0, 0.0], [-2.7209, 4.7128, 0.0]], "atoms, Å": ["Zr 0 0 1.4023", "Zr 0 0 3.9815", "Zr 0 3.1418 2.6919", "Zr 2.7209 1.5709 2.6919", "Al -1.3605 2.3564 0", "Al 2.7209 0 0", "Al 1.3605 2.3564 0"], "supercell, in primitive vectors": [[3, 0, 0], [0, 3, 0], [0, 0, 3]]}, "Zr as an extra atom that has pushed Al off its site": {"place in the crystal, Å": [1.294, 7.229, 21.374], "nearest atoms, from there": ["Zr 0 0 0", "Al 1.656 2.188 0.454", "Al 2.822 -0.188 0.216", "Al -2.797 -0.337 0.365", "Al -1.304 -2.548 0.174", "Zr -1.319 2.244 1.423", "Al -2.27 1.493 -1.269", "Zr -1.362 -0.964 -2.581", "Zr 1.501 0.669 -2.609", "Zr 1.447 -2.564 -1.239", "Zr 1.438 0.597 2.885", "Zr -1.294 -0.958 2.864", "Zr -0.252 3.004 -1.315", "Zr 1.431 -2.544 1.56", "Zr -1.278 2.195 -3.801", "Al -4.175 2.177 0.299", "Zr 1.422 -2.512 -3.82", "Zr -1.299 2.201 4.119", "Zr 4.15 2.196 -1.242", "Al 0.149 4.824 0.555", "Al 4.156 -2.528 0.174", "Al 0.065 -4.894 0.164", "Zr 4.149 -0.947 -2.535", "Zr -4.069 -2.557 -1.252", "Zr -1.303 -4.099 -2.536", "Zr 1.457 3.795 2.929", "Zr -4.058 0.62 2.887"]}, "Al begun between the sites, with a host atom displaced": {"place in the crystal, Å": [0.0, 1.252, 1.453], "nearest atoms, from there": ["Al 0 0 0", "Zr 0 -2.469 0.02", "Al -1.44 1.262 -1.63", "Al 1.44 1.262 -1.63", "Zr 0 2.19 1.376", "Zr 0 -1.261 2.519", "Zr 0 -1.228 -2.683", "Zr 2.683 0.316 1.232", "Zr -2.683 0.316 1.232", "Al 2.664 -1.282 -1.406", "Al -2.664 -1.282 -1.406", "Al 0 3.529 -1.458", "Zr 2.776 -2.874 1.283", "Zr -2.776 -2.874 1.283", "Al -1.353 1.116 3.934", "Al 1.353 1.116 3.934", "Zr -2.726 3.494 -0.048", "Al 1.518 -3.78 -1.747", "Zr 2.726 3.494 -0.048", "Al -1.518 -3.78 -1.747", "Al 4.085 1.104 -1.447", "Al -4.085 1.104 -1.447", "Zr 0 1.907 -4.166", "Zr 0 -4.62 1.432", "Al 2.712 -1.25 3.925", "Al -2.712 -1.25 3.925"]}, "a vacancy on the Zr site 2e": {"place in the crystal, Å": [0.0, 0.0, 1.402], "nearest atoms, from there": ["Zr 0 0 2.19", "Zr 0 0 -2.373", "Al -1.381 2.391 -1.379", "Al 2.761 0 -1.379", "Al 1.381 2.391 -1.379", "Al 1.381 -2.391 -1.379", "Al -2.761 0 -1.379", "Al -1.381 -2.391 -1.379", "Zr 0 3.176 1.27", "Zr 2.751 1.588 1.27", "Zr 2.751 -1.588 1.27", "Zr -2.751 1.588 1.27", "Zr -2.751 -1.588 1.27", "Zr 0 -3.176 1.27", "Al -1.344 2.327 3.938", "Al 2.687 0 3.938", "Al 1.344 2.327 3.938", "Al 1.344 -2.327 3.938", "Al -2.687 0 3.938", "Al -1.344 -2.327 3.938", "Al 0 4.722 -1.404", "Al 4.09 -2.361 -1.404", "Al 4.09 2.361 -1.404", "Al -4.09 2.361 -1.404", "Al -4.09 -2.361 -1.404", "Al 0 -4.722 -1.404"]}, "a vacancy on the Zr site 2d": {"place in the crystal, Å": [0.0, 3.142, 2.692], "nearest atoms, from there": ["Zr 2.707 -1.563 0", "Zr 0 3.126 0", "Zr -2.707 -1.563 0", "Al -1.363 -0.787 -2.721", "Al 1.363 -0.787 -2.721", "Al 0 1.574 -2.721", "Al -1.363 -0.787 2.721", "Al 1.363 -0.787 2.721", "Al 0 1.574 2.721", "Zr 0 -3.185 -1.296", "Zr 0 -3.185 1.296", "Zr -2.758 1.592 -1.296", "Zr -2.758 1.592 1.296", "Zr 2.758 1.592 -1.296", "Zr 2.758 1.592 1.296", "Al 2.717 -3.135 -2.69", "Al -1.356 3.92 -2.69", "Al 4.073 -0.786 -2.69", "Al 1.356 3.92 -2.69", "Al -2.717 -3.135 -2.69", "Al -4.073 -0.786 -2.69", "Al 2.717 -3.135 2.69", "Al -1.356 3.92 2.69", "Al 4.073 -0.786 2.69", "Al 1.356 3.92 2.69", "Al -2.717 -3.135 2.69", "Al -4.073 -0.786 2.69"]}, "a vacancy on the Al site": {"place in the crystal, Å": [-1.36, 2.356, 0.0], "nearest atoms, from there": ["Al 2.662 -0.02 0", "Al 1.314 2.316 0", "Al -1.314 -2.316 0", "Al -2.662 0.02 0", "Zr 1.391 -2.409 1.396", "Zr -1.391 2.409 1.396", "Zr 1.391 -2.409 -1.396", "Zr -1.391 2.409 -1.396", "Zr 1.374 0.793 2.7", "Zr -1.374 -0.793 2.7", "Zr 1.374 0.793 -2.7", "Zr -1.374 -0.793 -2.7", "Al 4.094 -2.357 0", "Al 0.005 4.724 0", "Al -4.094 2.357 0", "Al -0.005 -4.724 0", "Zr 1.362 -2.36 3.972", "Zr -1.362 2.36 3.972", "Zr 1.362 -2.36 -3.972", "Zr -1.362 2.36 -3.972", "Zr 4.065 2.347 1.396", "Zr -4.065 -2.347 1.396", "Zr 4.065 2.347 -1.396", "Zr -4.065 -2.347 -1.396"]}, "Zr on the Al site": {"place in the crystal, Å": [-1.36, 2.356, 0.0], "nearest atoms, from there": ["Zr 0 0 0", "Al 2.777 -0.002 0", "Al 1.387 2.406 0", "Al -1.387 -2.406 0", "Al -2.777 0.002 0", "Zr 1.399 -2.423 1.403", "Zr -1.399 2.423 1.403", "Zr 1.399 -2.423 -1.403", "Zr -1.399 2.423 -1.403", "Zr 1.379 0.796 2.713", "Zr -1.379 -0.796 2.713", "Zr 1.379 0.796 -2.713", "Zr -1.379 -0.796 -2.713", "Al 4.109 -2.372 0", "Al 0 4.745 0", "Al -4.109 2.372 0", "Al 0 -4.745 0", "Zr 1.364 -2.362 3.989", "Zr -1.364 2.362 3.989", "Zr 1.364 -2.362 -3.989", "Zr -1.364 2.362 -3.989", "Zr 4.107 2.371 1.409", "Zr -4.107 -2.371 1.409", "Zr 4.107 2.371 -1.409", "Zr -4.107 -2.371 -1.409"]}, "Al on the Zr site 2e": {"place in the crystal, Å": [0.0, 0.0, 1.402], "nearest atoms, from there": ["Al 0 0 0.052", "Zr 0 0 2.682", "Zr 0 0 -2.746", "Al -1.36 2.356 -1.427", "Al 2.721 0 -1.427", "Al 1.36 2.356 -1.427", "Al 1.36 -2.356 -1.427", "Al -2.721 0 -1.427", "Al -1.36 -2.356 -1.427", "Zr 0 3.108 1.28", "Zr 2.692 1.554 1.28", "Zr 2.692 -1.554 1.28", "Zr -2.692 1.554 1.28", "Zr -2.692 -1.554 1.28", "Zr 0 -3.108 1.28", "Al -1.358 2.352 3.994", "Al 2.716 0 3.994", "Al 1.358 2.352 3.994", "Al 1.358 -2.352 3.994", "Al -2.716 0 3.994", "Al -1.358 -2.352 3.994", "Al 0 4.703 -1.406", "Al 4.073 -2.352 -1.406", "Al 4.073 2.352 -1.406", "Al -4.073 2.352 -1.406", "Al -4.073 -2.352 -1.406", "Al 0 -4.703 -1.406"]}, "Al on the Zr site 2d": {"place in the crystal, Å": [0.0, 3.142, 2.692], "nearest atoms, from there": ["Al 0 0 0", "Zr 2.705 -1.562 0", "Zr 0 3.123 0", "Zr -2.705 -1.562 0", "Al -1.369 -0.79 -2.744", "Al 1.369 -0.79 -2.744", "Al 0 1.581 -2.744", "Al -1.369 -0.79 2.744", "Al 1.369 -0.79 2.744", "Al 0 1.581 2.744", "Zr 0 -3.101 -1.289", "Zr 0 -3.101 1.289", "Zr -2.686 1.551 -1.289", "Zr -2.686 1.551 1.289", "Zr 2.686 1.551 -1.289", "Zr 2.686 1.551 1.289"]}}, "run_times": ["r²SCAN relaxation of the perfect crystal (7 atoms): 14 s on 8 vCPUs (AMD EPYC).", "r²SCAN relaxations from several starts, without symmetry, in the DFT code, 10 runs (55 to 57 atoms): 277 to 1,682 s each on 16 vCPUs (AMD EPYC, Intel Xeon).", "r²SCAN relaxation, 10 runs (188 to 190 atoms): 215 to 874 s each on 16 vCPUs (AMD EPYC).", "r²SCAN relaxation, in which at least one calculation stopped for want of memory: 2,420 s on 16 vCPUs (Intel Xeon).", "r²SCAN relaxation (190 atoms): 26 s on one H100.", "r²SCAN search for lower electronic states in the DFT code, 8 runs (55 to 57 atoms): 241 to 1,612 s each on 16 vCPUs (AMD EPYC, Intel Xeon).", "PBEsol stresses of the perfect crystal, for its volume, in the DFT code (7 atoms): 42 s on 8 vCPUs (AMD EPYC).", "PBEsol search for lower electronic states in the DFT code, 8 runs (55 to 57 atoms): 139 to 232 s each on 16 vCPUs (AMD EPYC).", "RPBE stresses of the perfect crystal, for its volume, in the DFT code (7 atoms): 43 s on 8 vCPUs (AMD EPYC).", "RPBE search for lower electronic states in the DFT code, 8 runs (55 to 57 atoms): 135 to 273 s each on 16 vCPUs (AMD EPYC).", "r²SCAN residual resistivity in the DFT code, 22 runs (55 to 190 atoms): 65 to 1,697 s each on 16 vCPUs (AMD EPYC, Intel Xeon).", "PBEsol residual resistivity in the DFT code, 8 runs (188 to 190 atoms): 295 to 769 s each on 16 vCPUs (AMD EPYC, Intel Xeon).", "RPBE residual resistivity in the DFT code, 8 runs (188 to 190 atoms): 291 to 1,207 s each on 16 vCPUs (AMD EPYC, Intel Xeon).", "LAK stresses of the perfect crystal, for its volume, in the DFT code (7 atoms): 40 s on 8 vCPUs (AMD EPYC).", "LAK residual resistivity in the DFT code, in which at least one calculation stopped for want of memory: 229 s on 16 vCPUs (Intel Xeon).", "LAK residual resistivity in the DFT code (190 atoms): 33 s on one H100.", "r²SCAN single point on the perfect supercell in the DFT code, 2 runs (56 to 189 atoms): 17 to 55 s each on 16 vCPUs (AMD EPYC).", "PBEsol single point on the perfect supercell in the DFT code (189 atoms): 58 s on 16 vCPUs (AMD EPYC).", "RPBE single point on the perfect supercell in the DFT code (189 atoms): 50 s on 16 vCPUs (AMD EPYC).", "r²SCAN stresses of the perfect crystal, for its volume, in the DFT code (7 atoms): 44 s on 8 vCPUs (AMD EPYC).", "LAK residual resistivity in the DFT code, 7 runs (188 to 190 atoms): 345 to 548 s each on 16 vCPUs (AMD EPYC)."]}